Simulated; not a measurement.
{"material": "amorphous In₆₂Si₁₉Zn₁₉ oxide", "family": "amorphous oxide semiconductors", "design": {"base": "In", "second": "Zn", "second_percent": 19, "third": "Si", "third_percent": 19, "fourth": null, "fourth_percent": 0}, "nominal_atomic_percent": {"In": 24.8, "O": 60.0, "Si": 7.6, "Zn": 7.6}, "method": "The learned potential PET-MAD-S 1.6 cooled 6 melts of about 105 atoms (starting temperature 3200 to 3400 K) at 70 to 75 K/ps, with its pressure corrected to DFT's, to 45% of their starting temperature, and then to 300 K in a few ps. r²SCAN+rVV10 then relaxed each glass's atoms and volume at 0 K. Springs kept the hot anions from pairing. So fast a quench leaves more disorder than a real glass has, and the composition may really crystallise or unmix. VASP then calculated the cells in r²SCAN+rVV10 at one k-point, without spin. A cell counts as relaxed if no force is over 0.15 eV/Å. A learned potential proposes how the ions follow a strain or a field, and directions in which it slides are pinned. That can leave one cell's modulus a fifth too high. The moduli are Voigt's averages, an upper bound. Neighbours are counted within 1.32 times the cation's usual distance to its three nearest anions, and their means are over the cations. The mean bond length averages each kind of bond's median. The formation energy is from the elements' crystals and molecules, whose runs had their own cutoff and k-meshes, with no correction. The electrons' responses are plain r²SCAN's. ε∞ is from our DFT code, by perturbation theory on a 3×3×3 mesh, with the cells as VASP had relaxed them. The ions' part of κ is VASP's, with Born charges from a finite field at one k-point. The spectrum is VASP's, of independent electrons on a 3×3×3 mesh, with the empty bands raised by HSE06's shift. Tauc's line is fitted where α is 30,000 to 200,000 per cm, and no gap is given where it ends well below the cells' lowest transitions. The index is at 633 nm, from our DFT code's ε∞, with that spectrum's dispersion.", "check_against_measurements": {"summary": "Against measurements on dense films and bulk glasses of oxides and oxynitrides, this method's mean error, and its root-mean-square error in a change, were: density 1% low and 5% (45 cases); Young's modulus 18% low and 21% (29 cases); index 1% high and 3% (34 cases); dielectric constant κ 3% low and 37% (76 cases); Tauc gap 13% low and 23% (31 cases, and 1 with no value). Over amorphous materials of all sorts, they were 1% high and 2% for 50 bond lengths, and 1% high and 13% for 53 coordination numbers. No formation energy or thermal conductivity was compared. Those cases had ε∞ from VASP's finite field at one k-point, so the index and κ with our DFT code's ε∞ haven't been compared with measurements.", "properties": {"density": {"bar": "met", "least_change_taken_as_resolved": "12%"}, "Young's modulus": {"bar": "missed, with an error in a change of 21% (23% among films), against a bar of 11% and 64% for predicting no change", "least_change_taken_as_resolved": "26%"}, "refractive index": {"bar": "missed, with an error in a change of 4.1% among films, against a bar of 3.5% and 19% for predicting no change", "least_change_taken_as_resolved": "7%"}, "dielectric constant κ": {"bar": "missed, with an error in a change of 37% (45% among films), against a bar of 15% and 90% for predicting no change", "least_change_taken_as_resolved": "57%"}, "mean bond length": {"bar": "missed, with an error in a change of 2.7% among films, against a bar of 2% and 22% for predicting no change", "least_change_taken_as_resolved": "4%"}, "mean coordination number": {"bar": "missed, with an error in a change of 13% (15% among films), against a bar of 10% and 69% for predicting no change", "least_change_taken_as_resolved": "17%"}}}, "density_g_per_cm3": {"mean": 5.932, "standard_error": 0.043, "cells": 6}, "youngs_modulus_gpa": {"mean": 103.3, "standard_error": 3.076, "cells": 6}, "refractive_index": {"mean": 2.02, "standard_error": 0.002, "cells": 4}, "static_dielectric_constant": {"mean": 13.578, "standard_error": 0.52, "cells": 4}, "mean_coordination": {"mean": 5.163, "standard_error": 0.024, "cells": 6}, "mean_bond_length_angstrom": {"mean": 2.058, "standard_error": 0.002, "cells": 6}, "formation_energy_ev_per_atom": {"mean": -2.015, "standard_error": 0.007, "cells": 6}, "reuss_lower_bound_on_youngs_modulus_gpa": 95.652, "neighbours": {"In": {"O": {"number": 5.712, "median_distance_angstrom": 2.163}}, "O": {"In": {"number": 2.357, "median_distance_angstrom": 2.163}, "Si": {"number": 0.513, "median_distance_angstrom": 1.637}, "Zn": {"number": 0.571, "median_distance_angstrom": 2.005}}, "Si": {"O": {"number": 4.042, "median_distance_angstrom": 1.637}}, "Zn": {"O": {"number": 4.5, "median_distance_angstrom": 2.005}}}, "notes_on_the_results": {"remarks": ["HSE06's highest filled and lowest empty levels at Γ, which may be a defect's, lie 2.55, 2.41, 2.48, 2.65 eV apart in the cells. It puts the six levels on each side of the gap 1.15 eV further apart, on average, than r²SCAN does.", "No Tauc gap is given, since the fitted line ends below the cells' lowest transitions.", "The cells' own indices are 2.018, 2.020, 2.027, 2.017, and those cells' mean density is 5.889 g/cm³."]}, "run_times": ["r²SCAN response to a field in our DFT code, 4 runs (105 atoms): 28 to 31 s each on one H100."]}